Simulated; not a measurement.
{"material": "amorphous SiO₂/largely crystalline HfO₂ with an oxide layer of 75% Lu and 25% La", "family": "dipole layers between amorphous silica and largely crystalline hafnia", "design": {"dopant": "La", "codopant": "Lu", "share": 75}, "added_cations_1e14_per_cm2": {"La": 1.81, "Lu": 5.44}, "method": "Learned potentials made this structure. NEP89 quenched the two films, and PET-MAD relaxed them, and then, with every mass set to 25 u, melted the middle of the stack at 5000 K, held it at 3200 K for 4.5 ps, cooled it to 1400 K in 9 ps and then to 100 K, and relaxed it. r²SCAN at 500 eV (PAW, Γ point, dipole correction) then relaxed it for up to 12 steps, towards 0.12 eV/Å. Atoms tagged 0 stayed where the potentials put them, and those tagged 2 moved as one body. The undoped stacks' and crystalline oxides' values were calculated beforehand in the DFT code, with the same PAW files. A threshold shift is the vacuum step of a blank, which is the same stack with a layer of HfO₂, less this stack's.", "check_against_measurements": "This method missed its check: for six elements, differences between mean shifts were 0.32 V off, where 0.25 was allowed and predicting no change gives 0.44. That supports a large change's direction, and not its size. The other quantities are unchecked. No measured shift was compared for Lu.", "limits": "There is no silicon channel, gate metal or fixed charge, and the layer was put at the interface by hand. The potentials have no explicit long-range electrostatics. PET-MAD's energies favour large dipoles more than r²SCAN's do, so it probably exaggerates differences between layers. The slab's free faces can set its gap. The melt's height is fixed by an assumed volume for each oxide, which the added thickness mostly repeats.", "note": "This is one small glass. Its step scatters from glass to glass by 0.6 to 1.2 V, depending on the layer, so only the mean of many is a prediction. A state's shares are as the DFT code divides it among the atoms, and another division would give other shares.", "zero_of_the_shifts": "The blank only adds HfO₂ to HfO₂, which should shift nothing, yet its vacuum step lies 0.26 ± 0.05 V from that of the stack with no layer, for an unknown cause. So the zero of these shifts is unsure by about that much, and those from the blank were mostly more negative than the measured ones.", "threshold_shift_of_all_cells_V": {"mean": -0.294, "standard_error": 0.073, "cells": 128, "mean_from_the_stack_with_no_layer": -0.029}, "r2SCAN": {"vacuum_step_hafnia_less_silica_eV": -2.01, "slab_gap_eV": 3.455, "highest_filled_state_shares": {"O": 0.75, "Si": 0.03, "Hf": 0.0, "Lu": 0.22, "La": 0.0}, "lowest_empty_state_shares": {"O": 0.4, "Si": 0.0, "Hf": 0.59, "Lu": 0.0, "La": 0.0}, "threshold_shift_V": 0.007, "largest_force_left_eV_per_angstrom": 0.078, "dopants": {"La": {"effective_coordination_number": 5.72, "oxygen_bond_angstrom": 2.497, "share_of_its_oxygens_on_Si": 0.58, "share_of_its_oxygens_on_Hf": 0.33}, "Lu": {"effective_coordination_number": 5.36, "oxygen_bond_angstrom": 2.204, "share_of_its_oxygens_on_Si": 0.56, "share_of_its_oxygens_on_Hf": 0.44}}, "Si_O_Si_bridges": 40, "oxygens_on_one_Si": 16, "O_O_bonds": 0}, "structure_from_the_learned_potentials": {"cell_angstrom": [10.5, 10.5, 30.0], "elements": "O O Si O Si Si Si O O O O Si O O O O O O O Si O Si O Si O Si Si O O Si O Si O O O O O Si O O Si O Si Si O O Si O O O O Si Si O O O Si O Si O O O O O O O O Si O Si Si O Hf O O Hf O Hf O O Hf O Hf O O O O O Hf Hf O O Hf O O O O Hf O O Hf O O O O O O O Hf Hf O O O O Hf O Hf O Hf Hf O O Hf Hf Hf O O Hf O O Hf O Hf O O O O Hf O Hf O O O O O O O O O O Lu O La Lu Lu Lu La O Lu O Lu O O O", "tags": "01110001101101101001010101101101101111000100010111111011000110001001110122111111122221211221121121211211112212212122222112221121222221112211212111111111111111111111", "positions_angstrom": [[1.367, 3.552, 9.276], [1.166, 5.329, 11.071], [6.758, 5.073, 9.825], [5.029, 4.23, 13.106], [2.68, 0.043, 7.481], [1.785, 3.06, 7.779], [7.221, 2.867, 6.164], [6.597, 9.345, 19.336], [8.974, 9.744, 11.179], [1.906, 1.447, 7.712], [6.724, 8.319, 11.367], [5.385, 7.432, 11.348], [5.672, 4.278, 8.868], [0.817, 9.078, 14.896], [4.856, 6.902, 12.794], [3.459, 10.0, 8.827], [2.826, 3.168, 13.805], [0.466, 3.497, 6.854], [2.461, 7.602, 8.806], [1.297, 2.511, 13.588], [6.526, 1.433, 5.763], [2.842, 8.798, 17.328], [8.234, 2.994, 7.517], [7.408, 9.704, 10.847], [9.153, 5.465, 6.787], [5.563, 5.664, 13.626], [5.484, 0.635, 12.796], [6.089, 9.77, 6.997], [6.556, 0.346, 11.597], [7.834, 9.002, 16.558], [8.081, 5.749, 9.105], [10.414, 9.013, 11.075], [0.958, 2.834, 11.994], [5.876, 3.805, 6.377], [1.585, 0.924, 13.844], [10.228, 7.436, 11.291], [5.723, 6.128, 10.498], [1.646, 3.824, 10.859], [10.291, 7.312, 8.1], [7.688, 7.738, 7.575], [4.943, 3.433, 7.688], [9.552, 0.236, 13.694], [8.811, 6.591, 7.908], [9.366, 3.856, 6.634], [3.839, 0.305, 6.333], [4.016, 8.262, 10.934], [5.399, 0.698, 6.729], [3.241, 3.742, 11.19], [9.558, 5.337, 12.58], [7.142, 5.722, 13.329], [2.319, 7.456, 16.588], [0.347, 6.207, 12.164], [8.113, 4.615, 12.558], [5.242, 8.067, 8.787], [7.451, 4.309, 11.072], [5.155, 6.037, 15.116], [3.756, 8.474, 9.358], [8.5, 3.417, 5.245], [6.584, 8.789, 8.164], [4.443, 1.732, 12.205], [1.349, 9.427, 17.799], [1.533, 9.385, 7.184], [3.312, 3.668, 7.478], [7.314, 9.8, 9.213], [6.232, 1.325, 14.043], [0.505, 9.265, 9.577], [5.182, 1.82, 7.92], [0.51, 10.186, 13.733], [8.17, 3.29, 13.376], [3.924, 3.207, 12.557], [1.046, 8.33, 8.363], [0.914, 9.522, 12.259], [8.422, 9.621, 23.221], [4.924, 0.557, 24.748], [6.277, 8.536, 16.771], [1.366, 0.768, 18.65], [1.398, 9.226, 20.865], [4.883, 5.282, 19.378], [8.478, 6.796, 20.741], [4.73, 9.363, 21.111], [10.116, 2.674, 20.652], [10.169, 5.489, 22.939], [1.417, 4.37, 23.225], [3.172, 0.233, 22.936], [3.17, 5.481, 22.93], [8.657, 9.337, 20.943], [10.172, 0.238, 22.928], [6.649, 6.525, 18.936], [1.453, 5.27, 19.228], [6.671, 6.957, 24.321], [1.419, 0.555, 24.749], [1.355, 4.879, 17.248], [4.941, 0.066, 19.524], [1.417, 2.997, 24.699], [3.327, 1.188, 19.026], [10.104, 4.012, 19.096], [4.916, 2.999, 24.703], [8.443, 5.304, 19.289], [3.169, 2.955, 22.743], [6.63, 1.34, 18.966], [6.678, 2.655, 20.744], [8.418, 5.809, 24.755], [3.586, 9.628, 16.189], [1.419, 4.053, 21.026], [1.418, 6.689, 20.895], [1.386, 1.593, 20.591], [10.17, 8.212, 22.742], [6.67, 8.21, 22.738], [6.705, 7.827, 20.614], [10.171, 6.959, 24.327], [4.921, 5.808, 24.744], [3.171, 6.417, 19.125], [10.172, 2.962, 22.741], [8.464, 4.095, 21.099], [3.171, 6.954, 24.318], [3.171, 8.206, 22.734], [10.172, 1.705, 24.323], [6.672, 0.238, 22.931], [6.672, 1.703, 24.326], [3.153, 2.643, 20.643], [8.355, 1.537, 20.936], [8.422, 0.556, 24.749], [1.42, 9.62, 23.22], [3.171, 1.704, 24.327], [10.321, 7.87, 20.659], [4.891, 4.074, 21.071], [8.42, 8.251, 24.694], [3.132, 7.891, 20.602], [4.92, 8.249, 24.692], [8.423, 2.997, 24.696], [4.92, 4.366, 23.224], [6.672, 5.485, 22.933], [8.421, 4.372, 23.226], [4.947, 1.529, 20.942], [6.765, 3.985, 19.279], [10.317, 6.781, 18.829], [1.423, 8.249, 24.693], [4.922, 9.62, 23.22], [8.439, 2.349, 16.488], [8.279, 0.094, 19.394], [1.423, 5.808, 24.75], [8.888, 9.378, 17.808], [6.666, 2.959, 22.746], [4.961, 6.825, 20.842], [9.937, 1.22, 19.04], [3.658, 8.948, 18.776], [3.194, 3.9, 19.069], [5.194, 4.749, 17.408], [0.337, 3.099, 14.723], [8.564, 7.633, 16.029], [6.633, 6.386, 16.647], [8.234, 4.975, 17.278], [3.234, 3.508, 16.543], [8.303, 1.605, 14.502], [5.435, 0.015, 15.591], [6.667, 2.995, 17.342], [2.935, 8.058, 14.171], [1.346, 6.661, 13.342], [0.118, 7.928, 16.72], [1.359, 2.097, 17.256], [10.202, 3.506, 16.739], [4.74, 9.872, 13.526], [7.607, 10.321, 15.696], [5.017, 1.909, 16.569]]}, "structure_after_r2SCAN": {"cell_angstrom": [10.5, 10.5, 30.0], "elements": "O O Si O Si Si Si O O O O Si O O O O O O O Si O Si O Si O Si Si O O Si O Si O O O O O Si O O Si O Si Si O O Si O O O O Si Si O O O Si O Si O O O O O O O O Si O Si Si O Hf O O Hf O Hf O O Hf O Hf O O O O O Hf Hf O O Hf O O O O Hf O O Hf O O O O O O O Hf Hf O O O O Hf O Hf O Hf Hf O O Hf Hf Hf O O Hf O O Hf O Hf O O O O Hf O Hf O O O O O O O O O O Lu O La Lu Lu Lu La O Lu O Lu O O O", "tags": "01110001101101101001010101101101101111000100010111111011000110001001110122111111122221211221121121211211112212212122222112221121222221112211212111111111111111111111", "positions_angstrom": [[1.367, 3.552, 9.276], [1.112, 5.415, 10.971], [6.76, 5.072, 9.823], [5.072, 4.229, 13.001], [2.68, 0.043, 7.481], [1.785, 3.06, 7.779], [7.221, 2.867, 6.164], [6.66, 9.273, 19.254], [8.963, 9.814, 11.162], [1.906, 1.447, 7.712], [6.729, 8.347, 11.389], [5.4, 7.447, 11.352], [5.672, 4.278, 8.868], [0.79, 9.145, 14.848], [4.863, 6.928, 12.807], [3.459, 10.0, 8.827], [2.84, 3.216, 13.741], [0.466, 3.497, 6.854], [2.461, 7.602, 8.806], [1.298, 2.579, 13.524], [6.526, 1.433, 5.763], [2.85, 8.77, 17.243], [8.234, 2.994, 7.517], [7.397, 9.731, 10.839], [9.153, 5.465, 6.787], [5.574, 5.651, 13.573], [5.411, 0.677, 12.7], [6.089, 9.77, 6.997], [6.495, 0.375, 11.522], [7.828, 8.962, 16.433], [8.081, 5.749, 9.105], [10.382, 9.05, 11.061], [0.957, 2.914, 11.947], [5.876, 3.805, 6.377], [1.55, 0.989, 13.779], [10.132, 7.487, 11.302], [5.743, 6.138, 10.51], [1.631, 3.913, 10.824], [10.291, 7.312, 8.1], [7.688, 7.738, 7.575], [4.943, 3.433, 7.688], [9.525, 0.268, 13.608], [8.811, 6.591, 7.908], [9.366, 3.856, 6.634], [3.839, 0.305, 6.333], [4.021, 8.263, 10.935], [5.399, 0.698, 6.729], [3.225, 3.879, 11.155], [9.558, 5.326, 12.538], [7.147, 5.774, 13.271], [2.334, 7.459, 16.455], [0.301, 6.244, 12.107], [8.106, 4.633, 12.534], [5.242, 8.067, 8.787], [7.456, 4.289, 11.056], [5.166, 5.886, 15.089], [3.756, 8.474, 9.358], [8.5, 3.417, 5.245], [6.584, 8.789, 8.164], [4.377, 1.772, 12.089], [1.362, 9.389, 17.743], [1.533, 9.385, 7.184], [3.312, 3.668, 7.478], [7.314, 9.8, 9.213], [6.17, 1.355, 13.947], [0.505, 9.265, 9.577], [5.182, 1.82, 7.92], [0.488, 10.242, 13.679], [8.123, 3.347, 13.417], [3.915, 3.259, 12.472], [1.046, 8.33, 8.363], [0.919, 9.542, 12.229], [8.492, 9.476, 23.124], [4.994, 0.412, 24.652], [6.284, 8.468, 16.675], [1.418, 0.782, 18.456], [1.48, 9.109, 20.858], [4.941, 5.199, 19.313], [8.537, 6.703, 20.683], [4.796, 9.251, 21.005], [10.171, 2.572, 20.544], [10.239, 5.344, 22.843], [1.488, 4.225, 23.128], [3.242, 0.088, 22.84], [3.24, 5.336, 22.834], [8.737, 9.247, 20.822], [10.242, 0.094, 22.832], [6.72, 6.459, 18.856], [1.521, 5.189, 19.148], [6.742, 6.812, 24.225], [1.49, 0.41, 24.653], [1.401, 4.9, 17.164], [4.986, -0.025, 19.419], [1.487, 2.853, 24.603], [3.381, 1.102, 18.93], [10.174, 3.942, 19.012], [4.987, 2.854, 24.607], [8.516, 5.242, 19.22], [3.24, 2.81, 22.646], [6.676, 1.262, 18.853], [6.731, 2.551, 20.64], [8.489, 5.664, 24.659], [3.562, 9.674, 16.14], [1.489, 3.941, 20.949], [1.466, 6.585, 20.777], [1.437, 1.509, 20.433], [10.24, 8.067, 22.646], [6.741, 8.065, 22.642], [6.764, 7.74, 20.51], [10.242, 6.814, 24.231], [4.991, 5.663, 24.648], [3.24, 6.339, 19.034], [10.242, 2.818, 22.645], [8.536, 3.989, 21.01], [3.242, 6.809, 24.221], [3.241, 8.062, 22.638], [10.242, 1.561, 24.226], [6.743, 0.093, 22.835], [6.742, 1.559, 24.23], [3.21, 2.536, 20.532], [8.409, 1.434, 20.832], [8.492, 0.411, 24.652], [1.491, 9.476, 23.124], [3.241, 1.559, 24.231], [10.383, 7.796, 20.563], [4.956, 3.953, 20.98], [8.49, 8.106, 24.598], [3.196, 7.795, 20.511], [4.99, 8.104, 24.596], [8.493, 2.852, 24.6], [4.99, 4.221, 23.128], [6.742, 5.34, 22.836], [8.491, 4.228, 23.13], [5.008, 1.414, 20.846], [6.835, 3.918, 19.21], [10.339, 6.725, 18.743], [1.493, 8.104, 24.597], [4.992, 9.475, 23.124], [8.49, 2.308, 16.426], [8.336, 0.022, 19.279], [1.493, 5.663, 24.654], [8.913, 9.331, 17.664], [6.736, 2.814, 22.649], [5.029, 6.719, 20.764], [9.988, 1.152, 18.92], [3.692, 8.86, 18.677], [3.249, 3.831, 18.98], [5.27, 4.701, 17.352], [0.35, 3.2, 14.637], [8.571, 7.609, 15.882], [6.692, 6.323, 16.563], [8.318, 4.946, 17.195], [3.305, 3.604, 16.39], [8.252, 1.596, 14.442], [5.398, 0.026, 15.498], [6.708, 2.933, 17.27], [2.878, 8.138, 14.026], [1.318, 6.684, 13.273], [0.116, 7.897, 16.625], [1.421, 2.137, 17.114], [10.216, 3.544, 16.638], [4.659, 9.921, 13.434], [7.563, 10.297, 15.602], [5.034, 1.919, 16.477]]}, "run_times": ["melt and quench of 2 cells with the learned potential PET-MAD, 64 runs (164 atoms): 2,063 to 4,478 s each on 4 vCPUs (AMD EPYC, Intel Xeon).", "r²SCAN relaxation, 128 runs (164 atoms): 134 to 1,118 s each on 16 vCPUs (AMD EPYC, Intel Xeon).", "HSE06 single point, 4 runs (164 atoms): 460 to 933 s each on 16 vCPUs (AMD EPYC, Intel Xeon)."]}